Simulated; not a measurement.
{"formula": "MnSiO3", "space_group": "P-1", "property": "surface energy and band edges", "of": {"face": "(0 1 0)", "termination": "2 O, with MnSiO2 at 0.43 Å, O at 0.63 Å, O at 0.73 Å, Mn2SiO2 at 1.05 Å, Si at 1.23 Å, Si at 1.43 Å and MnO2 at 1.61 Å beneath it as cut"}, "method": {"name": "r²SCAN+U (U = 1.7 eV on Mn) on a slab", "program": "dft"}, "notes": ["With a U, the d or f electrons at a face may have several states, and no other was sought.", "The slab is bare and stoichiometric. A learned potential (PET-OMat) chose its cut and starting positions, from which r²SCAN+U relaxed it, with its middle held.", "The remaining notes are on the crystal's structure and ground state.", "In our tests on oxides of divalent Mn or Ni, the gap in r²SCAN with a U was mostly too narrow, by up to 1.8 eV.", "r²SCAN+U can choose the wrong magnetic order, or give one to a crystal that really has none."], "caution": "Some of these results are doubtful; see the notes after them.", "values": {"surface_energy_J_per_m2": null, "ionisation_energy_eV": null, "electron_affinity_eV": null}, "structure": {"cell": {"a": 6.73, "b": 7.613, "c": 16.004, "alpha": 91.96, "beta": 96.12, "gamma": 94.8}, "sites": [["Mn", "2i", 0.0429, 0.0678, 0.1047], ["Mn", "2i", 0.0675, 0.5341, 0.606], ["Mn", "2i", 0.1595, 0.6146, 0.8059], ["Mn", "2i", 0.1725, 0.145, 0.3129], ["Mn", "2i", 0.1958, 0.6888, 0.0174], ["Mn", "2i", 0.2631, 0.2395, 0.5081], ["Mn", "2i", 0.3759, 0.8518, 0.2066], ["Si", "2i", 0.1205, 0.2065, 0.7517], ["Si", "2i", 0.2201, 0.8368, 0.4704], ["Si", "2i", 0.2412, 0.2878, 0.9342], ["Si", "2i", 0.3193, 0.9186, 0.663], ["Si", "2i", 0.3234, 0.4541, 0.1899], ["Si", "2i", 0.4227, 0.5413, 0.3807], ["Si", "2i", 0.4924, 0.8201, 0.9119], ["O", "2i", 0.0332, 0.6939, 0.4807], ["O", "2i", 0.0591, 0.1687, 0.9705], ["O", "2i", 0.0692, 0.3985, 0.7234], ["O", "2i", 0.0697, 0.922, 0.2253], ["O", "2i", 0.1379, 0.3059, 0.1933], ["O", "2i", 0.155, 0.7685, 0.6899], ["O", "2i", 0.1681, 0.0188, 0.4286], ["O", "2i", 0.1773, 0.4854, 0.9287], ["O", "2i", 0.2355, 0.1141, 0.6788], ["O", "2i", 0.2497, 0.3871, 0.3947], ["O", "2i", 0.2556, 0.8453, 0.9072], ["O", "2i", 0.2769, 0.6197, 0.1342], ["O", "2i", 0.2837, 0.2207, 0.8386], ["O", "2i", 0.3414, 0.8988, 0.5626], ["O", "2i", 0.3515, 0.0165, 0.1019], ["O", "2i", 0.3547, 0.48, 0.5773], ["O", "2i", 0.3794, 0.738, 0.4178], ["O", "2i", 0.4182, 0.5567, 0.2786], ["O", "2i", 0.448, 0.2651, 0.9958], ["O", "2i", 0.4612, 0.0717, 0.2862], ["O", "2i", 0.4946, 0.6535, 0.8422]], "relaxed_in": "r²SCAN+U (U = 1.7 eV on Mn)", "starting_structure": "a measured one from the Crystallography Open Database", "slab": {"atoms": 140, "thickness_A": 15.2, "surface_cell": {"a": 6.73, "b": 16.0, "gamma": 83.9}}}, "ground_state": {"method": "r²SCAN+U", "program": "dft", "energy_above_hull_meV_per_atom": 0, "magnetic_order": "ferrimagnetic", "kind_of_order_is_decided_in_this_method": false}, "notes_on_the_results": {"notes": ["More than 3.5 Å below the face, neighbouring atoms move 0.7 Å against each other as the slab relaxes, so it may no longer be a piece of this crystal. So its figures are unreliable, and none is given as a value.", "The cut breaks 9.3 Mn–O (2.07 to 2.26 Å) and 3.7 Si–O (1.61 to 1.66 Å) bonds per nm², besides 3.7 Mn–O (2.83 to 2.86 Å) contacts, for the two new faces together.", "The remaining notes are on the crystal's structure and ground state.", "The magnetic order is undecided, since the lowest states are too close to rank with confidence."], "on_the_method": {"known_error": "None applies, since it gives no value."}}, "run_times": {"this_property": ["The learned potential PET-OMat, first guess at the structure, which DFT may not use (70 atoms): 27 s on 4 vCPUs (AMD EPYC).", "The learned potential PET-OMat, screening and relaxations of candidate slabs, 6 runs: from 9 s (at most 96 atoms) to 23 min (at most 200 atoms, 10 faces) on 16 vCPUs (Intel Xeon), summing to 39 min.", "r²SCAN+U relaxation in a fixed cell, 5 runs (3 k-points, spin-polarised, cell with vacuum): from 2.2 min (140 atoms, 6 steps) to 6.9 min (210 atoms, 6 steps) on 16 vCPUs, summing to 20 min.", "r²SCAN+U single point, 9 runs (spin-polarised): from 50 s (70 atoms, 24 k-points) to 7.1 min (210 atoms, 6 k-points, cell with vacuum) on 16 vCPUs, summing to 27 min.", "r²SCAN+U single point (70 atoms, 24 k-points, spin-polarised): 5 s on one H100 GPU.", "r²SCAN+U single point with band energies, 4 runs (spin-polarised): from 25 s (70 atoms, 9 k-points, bands at 1 k-point) to 19 min (210 atoms, 6 k-points, bands at 17 k-points, cell with vacuum) on 16 vCPUs (AMD EPYC), summing to 38 min.", "HSE06 single point with band energies (70 atoms, 9 k-points, bands at 1 k-point, spin-polarised): 2.3 min on 32 vCPUs (AMD EPYC).", "HSE06 single point, 2 runs (140 atoms, 2 k-points, spin-polarised, cell with vacuum): 2.7 to 3.5 h each on 32 vCPUs (Intel Xeon).", "Together these used 233 vCPU-hours and 5 s of an H100.", "These runs were for 3 cuts of its faces together."]}}